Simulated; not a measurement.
{"series": "Selective deposition: each inhibitor on amorphous Al₂O₃ with 7.2 F per nm²", "what_changes": "the inhibitor", "about": "These values are gathered from the members' own records, and the series may have further members that aren't given here. A pair of members is compared in the methods that have both. The methods disagree on it if two put it in opposite orders, each by more than any stated margin, and it's otherwise too close to tell if one is within that margin. Signs are counted likewise. A percentage is null where the mean size is within the margin. Agreement between methods doesn't show that they're right.", "quantities": [{"quantity": "the whole molecule's adsorption energy, in eV", "methods_and_checks": ["Plane-wave PAW DFT on slabs in the DFT code. Learned potentials proposed the structures, r²SCAN+rVV10 converged them, and any other method is a single point on those. Energies have no zero-point terms. The fastest of the searched reactions is taken for each member, by transition-state theory at 250 °C and 10 Pa, so its sort can change along the series. No rate can exceed the gas's collisions with a site. A star marks what is bound to the surface, and an amorphous face is one small patch, whose sites may not be typical. A product can fall back until its by-product leaves, or until a further step uses it up, which is assumed to take a second. An H atom that splits off an arriving molecule on a metal is assumed not to return. This method's transition states missed our check against measurements: r²SCAN+rVV10 put 18 of 19, mostly of small molecules on silicon and metals, lower against the gas than experiments do, and was off by 0.38 eV on average (76% of their mean size, or 3.7 decades in a rate at 250 °C), and rev-vdW-DF2 by 0.30 eV (59%). A second check judged r²SCAN+rVV10's mean errors by pass marks that we fixed beforehand. Its measurements are mostly of small molecules, and its desorptions mostly of weakly bound ones, near 200 K. The 55 free-energy barriers to desorption from metals were 22% off, mostly too high, which passes, but is no better than guessing one value for all (rev-vdW-DF2 was 30% off, mostly too low, and misses). Without Au and Ag r²SCAN+rVV10's error is 32%, which would miss. The 31 on bare oxides and graphite were 18% off, which passes (rev-vdW-DF2 was 29% off, and misses). The 20 prefactors of desorption were 1.5 decades off, mostly too high, which only just passes, but is no better than guessing one value for all. The 16 free-energy barriers to a first reaction on metals were 26% off, mostly too low, which misses (rev-vdW-DF2 was 26% off, mostly too low, and misses). The 14 free-energy barriers to a layer's decomposition on metals were 51% off, mostly too high, which misses, and is no better than guessing one value for all (rev-vdW-DF2 was 50% off, and misses). The worst was four times too high, in a perfect layer that left its fragments no free site, and 3 more layers gave no value. The 10 chances that a precursor reacts at a collision were 4.2 decades off, too high in 8, which misses, and is no better than guessing one value for all (rev-vdW-DF2 was 4.0 decades off, too high in 8, and misses). About half of those references are our estimates from the dose that saturates a face, whereas the calculation is for its best site. The 12 chances that H₂ or CH₄ reacts at a collision with a metal were 1.6 decades off, too high in 12, which passes (rev-vdW-DF2 was 1.0 decades off, too high in 10, and passes). The 43 full layers' densities were 27% off, which misses. On metals the outcome was right for 42 of 43 molecules that react on heating, and 18 of 27 that leave whole, which misses. Another 5 of its slowest cases hadn't ended. No rate was checked for a precursor of Mo, Ru or Hf, on a native oxide, or for any precursor on a layer. These are calculated steps on ideal slabs, and no forecast of whether or where a film grows, even where the methods agree. A rule that we built on such steps called 22 of 50 published cases of selective deposition rightly (44%), where always saying “no selectivity” gets 25."], "members": [{"member": "SiMe₃(NMe₂) [(dimethylamino)trimethylsilane]", "r²SCAN+rVV10": -1.91, "rev-vdW-DF2": -1.76, "optB88-vdW": -2.03, "HSE06-D3(BJ)": -1.92, "ωB97M-V": -2.0}, {"member": "aniline", "note": "The face has rearranged under the bound molecule, in that 1 of its Al–F bonds parted. The binding includes that, and no barrier to it was searched for.", "r²SCAN+rVV10": -2.01, "rev-vdW-DF2": -1.87, "optB88-vdW": -2.09, "HSE06-D3(BJ)": -2.12, "ωB97M-V": -2.11}], "agreement": {"margin": 0.03, "all methods": {"on_each_member's_sign": {"agree": 2, "disagree": 0}, "on_each_pair's_order": {"agree": 1, "disagree": 0}}, "rev-vdW-DF2 against r²SCAN+rVV10": {"on_each_member's_sign": {"agree": 2, "disagree": 0}, "on_each_pair's_order": {"agree": 1, "disagree": 0}, "mean_difference": 0.145, "mean_absolute_difference_as_percent_of_the_mean_size": 7.4, "mean_absolute_difference_in_changes_between_members_as_percent_of_their_mean_size": 10.0}, "optB88-vdW against r²SCAN+rVV10": {"on_each_member's_sign": {"agree": 2, "disagree": 0}, "on_each_pair's_order": {"agree": 1, "disagree": 0}, "mean_difference": -0.1, "mean_absolute_difference_as_percent_of_the_mean_size": 5.1, "mean_absolute_difference_in_changes_between_members_as_percent_of_their_mean_size": 40.0}, "HSE06-D3(BJ) against r²SCAN+rVV10": {"on_each_member's_sign": {"agree": 2, "disagree": 0}, "on_each_pair's_order": {"agree": 1, "disagree": 0}, "mean_difference": -0.06, "mean_absolute_difference_as_percent_of_the_mean_size": 3.1, "mean_absolute_difference_in_changes_between_members_as_percent_of_their_mean_size": 100.0}, "ωB97M-V against r²SCAN+rVV10": {"on_each_member's_sign": {"agree": 2, "disagree": 0}, "on_each_pair's_order": {"agree": 1, "disagree": 0}, "mean_difference": -0.095, "mean_absolute_difference_as_percent_of_the_mean_size": 4.8, "mean_absolute_difference_in_changes_between_members_as_percent_of_their_mean_size": 10.0}}}, {"quantity": "the energy of the fastest reaction's top, from the reactants, in eV", "methods_and_checks": ["Plane-wave PAW DFT on slabs in the DFT code. Learned potentials proposed the structures, r²SCAN+rVV10 converged them, and any other method is a single point on those. Energies have no zero-point terms. The fastest of the searched reactions is taken for each member, by transition-state theory at 250 °C and 10 Pa, so its sort can change along the series. No rate can exceed the gas's collisions with a site. A star marks what is bound to the surface, and an amorphous face is one small patch, whose sites may not be typical. A product can fall back until its by-product leaves, or until a further step uses it up, which is assumed to take a second. An H atom that splits off an arriving molecule on a metal is assumed not to return. This method's transition states missed our check against measurements: r²SCAN+rVV10 put 18 of 19, mostly of small molecules on silicon and metals, lower against the gas than experiments do, and was off by 0.38 eV on average (76% of their mean size, or 3.7 decades in a rate at 250 °C), and rev-vdW-DF2 by 0.30 eV (59%). A second check judged r²SCAN+rVV10's mean errors by pass marks that we fixed beforehand. Its measurements are mostly of small molecules, and its desorptions mostly of weakly bound ones, near 200 K. The 55 free-energy barriers to desorption from metals were 22% off, mostly too high, which passes, but is no better than guessing one value for all (rev-vdW-DF2 was 30% off, mostly too low, and misses). Without Au and Ag r²SCAN+rVV10's error is 32%, which would miss. The 31 on bare oxides and graphite were 18% off, which passes (rev-vdW-DF2 was 29% off, and misses). The 20 prefactors of desorption were 1.5 decades off, mostly too high, which only just passes, but is no better than guessing one value for all. The 16 free-energy barriers to a first reaction on metals were 26% off, mostly too low, which misses (rev-vdW-DF2 was 26% off, mostly too low, and misses). The 14 free-energy barriers to a layer's decomposition on metals were 51% off, mostly too high, which misses, and is no better than guessing one value for all (rev-vdW-DF2 was 50% off, and misses). The worst was four times too high, in a perfect layer that left its fragments no free site, and 3 more layers gave no value. The 10 chances that a precursor reacts at a collision were 4.2 decades off, too high in 8, which misses, and is no better than guessing one value for all (rev-vdW-DF2 was 4.0 decades off, too high in 8, and misses). About half of those references are our estimates from the dose that saturates a face, whereas the calculation is for its best site. The 12 chances that H₂ or CH₄ reacts at a collision with a metal were 1.6 decades off, too high in 12, which passes (rev-vdW-DF2 was 1.0 decades off, too high in 10, and passes). The 43 full layers' densities were 27% off, which misses. On metals the outcome was right for 42 of 43 molecules that react on heating, and 18 of 27 that leave whole, which misses. Another 5 of its slowest cases hadn't ended. No rate was checked for a precursor of Mo, Ru or Hf, on a native oxide, or for any precursor on a layer. These are calculated steps on ideal slabs, and no forecast of whether or where a film grows, even where the methods agree. A rule that we built on such steps called 22 of 50 published cases of selective deposition rightly (44%), where always saying “no selectivity” gets 25."], "members": [{"member": "SiMe₃(NMe₂) [(dimethylamino)trimethylsilane]", "note": "F* + SiMe₃(NMe₂) → NMe₂* + SiMe₃F. In r²SCAN+rVV10 its products lie 0.62 eV above that top, which can matter more to its rate.", "r²SCAN+rVV10": -0.02, "rev-vdW-DF2": 0.03, "optB88-vdW": -0.21, "HSE06-D3(BJ)": -0.03, "ωB97M-V": -0.05}, {"member": "aniline", "note": "F* + aniline → NHPh* + HF. In r²SCAN+rVV10 its products lie 0.42 eV above that top, which can matter more to its rate. Another reaction is quicker, but mostly turns back (aniline → NHPh* + H*, by N–H scission). The face has rearranged under the bound molecule, in that 1 of its Al–F bonds parted. The binding includes that, and no barrier to it was searched for.", "r²SCAN+rVV10": 0.26, "rev-vdW-DF2": 0.36, "optB88-vdW": 0.2, "HSE06-D3(BJ)": 0.13, "ωB97M-V": 0.23}], "agreement": {"margin": 0.03, "all methods": {"on_each_member's_sign": {"agree": 1, "disagree": 0, "too_close_to_tell": 1}, "on_each_pair's_order": {"agree": 1, "disagree": 0}}, "rev-vdW-DF2 against r²SCAN+rVV10": {"on_each_member's_sign": {"agree": 1, "disagree": 0, "too_close_to_tell": 1}, "on_each_pair's_order": {"agree": 1, "disagree": 0}, "mean_difference": 0.075, "mean_absolute_difference_as_percent_of_the_mean_size": 53.6, "mean_absolute_difference_in_changes_between_members_as_percent_of_their_mean_size": 17.9}, "optB88-vdW against r²SCAN+rVV10": {"on_each_member's_sign": {"agree": 1, "disagree": 0, "too_close_to_tell": 1}, "on_each_pair's_order": {"agree": 1, "disagree": 0}, "mean_difference": -0.125, "mean_absolute_difference_as_percent_of_the_mean_size": 89.3, "mean_absolute_difference_in_changes_between_members_as_percent_of_their_mean_size": 46.4}, "HSE06-D3(BJ) against r²SCAN+rVV10": {"on_each_member's_sign": {"agree": 1, "disagree": 0, "too_close_to_tell": 1}, "on_each_pair's_order": {"agree": 1, "disagree": 0}, "mean_difference": -0.07, "mean_absolute_difference_as_percent_of_the_mean_size": 50.0, "mean_absolute_difference_in_changes_between_members_as_percent_of_their_mean_size": 42.9}, "ωB97M-V against r²SCAN+rVV10": {"on_each_member's_sign": {"agree": 1, "disagree": 0, "too_close_to_tell": 1}, "on_each_pair's_order": {"agree": 1, "disagree": 0}, "mean_difference": -0.03, "mean_absolute_difference_as_percent_of_the_mean_size": 21.4, "mean_absolute_difference_in_changes_between_members_as_percent_of_their_mean_size": 0.0}}}, {"quantity": "the fastest reaction's barrier from the bound molecule, in eV", "methods_and_checks": ["Plane-wave PAW DFT on slabs in the DFT code. Learned potentials proposed the structures, r²SCAN+rVV10 converged them, and any other method is a single point on those. Energies have no zero-point terms. The fastest of the searched reactions is taken for each member, by transition-state theory at 250 °C and 10 Pa, so its sort can change along the series. No rate can exceed the gas's collisions with a site. A star marks what is bound to the surface, and an amorphous face is one small patch, whose sites may not be typical. A product can fall back until its by-product leaves, or until a further step uses it up, which is assumed to take a second. An H atom that splits off an arriving molecule on a metal is assumed not to return. This method's transition states missed our check against measurements: r²SCAN+rVV10 put 18 of 19, mostly of small molecules on silicon and metals, lower against the gas than experiments do, and was off by 0.38 eV on average (76% of their mean size, or 3.7 decades in a rate at 250 °C), and rev-vdW-DF2 by 0.30 eV (59%). A second check judged r²SCAN+rVV10's mean errors by pass marks that we fixed beforehand. Its measurements are mostly of small molecules, and its desorptions mostly of weakly bound ones, near 200 K. The 55 free-energy barriers to desorption from metals were 22% off, mostly too high, which passes, but is no better than guessing one value for all (rev-vdW-DF2 was 30% off, mostly too low, and misses). Without Au and Ag r²SCAN+rVV10's error is 32%, which would miss. The 31 on bare oxides and graphite were 18% off, which passes (rev-vdW-DF2 was 29% off, and misses). The 20 prefactors of desorption were 1.5 decades off, mostly too high, which only just passes, but is no better than guessing one value for all. The 16 free-energy barriers to a first reaction on metals were 26% off, mostly too low, which misses (rev-vdW-DF2 was 26% off, mostly too low, and misses). The 14 free-energy barriers to a layer's decomposition on metals were 51% off, mostly too high, which misses, and is no better than guessing one value for all (rev-vdW-DF2 was 50% off, and misses). The worst was four times too high, in a perfect layer that left its fragments no free site, and 3 more layers gave no value. The 10 chances that a precursor reacts at a collision were 4.2 decades off, too high in 8, which misses, and is no better than guessing one value for all (rev-vdW-DF2 was 4.0 decades off, too high in 8, and misses). About half of those references are our estimates from the dose that saturates a face, whereas the calculation is for its best site. The 12 chances that H₂ or CH₄ reacts at a collision with a metal were 1.6 decades off, too high in 12, which passes (rev-vdW-DF2 was 1.0 decades off, too high in 10, and passes). The 43 full layers' densities were 27% off, which misses. On metals the outcome was right for 42 of 43 molecules that react on heating, and 18 of 27 that leave whole, which misses. Another 5 of its slowest cases hadn't ended. No rate was checked for a precursor of Mo, Ru or Hf, on a native oxide, or for any precursor on a layer. These are calculated steps on ideal slabs, and no forecast of whether or where a film grows, even where the methods agree. A rule that we built on such steps called 22 of 50 published cases of selective deposition rightly (44%), where always saying “no selectivity” gets 25."], "members": [{"member": "SiMe₃(NMe₂) [(dimethylamino)trimethylsilane]", "note": "F* + SiMe₃(NMe₂) → NMe₂* + SiMe₃F. In r²SCAN+rVV10 its products lie 0.62 eV above that top, which can matter more to its rate.", "r²SCAN+rVV10": 1.89, "rev-vdW-DF2": 1.8, "optB88-vdW": 1.82, "HSE06-D3(BJ)": 1.88, "ωB97M-V": 1.95}, {"member": "aniline", "note": "F* + aniline → NHPh* + HF. In r²SCAN+rVV10 its products lie 0.42 eV above that top, which can matter more to its rate. Another reaction is quicker, but mostly turns back (aniline → NHPh* + H*, by N–H scission). The face has rearranged under the bound molecule, in that 1 of its Al–F bonds parted. The binding includes that, and no barrier to it was searched for.", "r²SCAN+rVV10": 2.27, "rev-vdW-DF2": 2.23, "optB88-vdW": 2.29, "HSE06-D3(BJ)": 2.25, "ωB97M-V": 2.34}], "agreement": {"margin": 0.03, "all methods": {"on_each_member's_sign": {"agree": 2, "disagree": 0}, "on_each_pair's_order": {"agree": 1, "disagree": 0}}, "rev-vdW-DF2 against r²SCAN+rVV10": {"on_each_member's_sign": {"agree": 2, "disagree": 0}, "on_each_pair's_order": {"agree": 1, "disagree": 0}, "mean_difference": -0.065, "mean_absolute_difference_as_percent_of_the_mean_size": 3.1, "mean_absolute_difference_in_changes_between_members_as_percent_of_their_mean_size": 13.2}, "optB88-vdW against r²SCAN+rVV10": {"on_each_member's_sign": {"agree": 2, "disagree": 0}, "on_each_pair's_order": {"agree": 1, "disagree": 0}, "mean_difference": -0.025, "mean_absolute_difference_as_percent_of_the_mean_size": 2.2, "mean_absolute_difference_in_changes_between_members_as_percent_of_their_mean_size": 23.7}, "HSE06-D3(BJ) against r²SCAN+rVV10": {"on_each_member's_sign": {"agree": 2, "disagree": 0}, "on_each_pair's_order": {"agree": 1, "disagree": 0}, "mean_difference": -0.015, "mean_absolute_difference_as_percent_of_the_mean_size": 0.7, "mean_absolute_difference_in_changes_between_members_as_percent_of_their_mean_size": 2.6}, "ωB97M-V against r²SCAN+rVV10": {"on_each_member's_sign": {"agree": 2, "disagree": 0}, "on_each_pair's_order": {"agree": 1, "disagree": 0}, "mean_difference": 0.065, "mean_absolute_difference_as_percent_of_the_mean_size": 3.1, "mean_absolute_difference_in_changes_between_members_as_percent_of_their_mean_size": 2.6}}}, {"quantity": "the fastest reaction's effective free-energy barrier G at 250 °C and 10 Pa, in eV, such that its rate for a site is (kT/h) exp(−G/kT)", "methods_and_checks": ["Plane-wave PAW DFT on slabs in the DFT code. Learned potentials proposed the structures, r²SCAN+rVV10 converged them, and any other method is a single point on those. Energies have no zero-point terms. The fastest of the searched reactions is taken for each member, by transition-state theory at 250 °C and 10 Pa, so its sort can change along the series. No rate can exceed the gas's collisions with a site. A star marks what is bound to the surface, and an amorphous face is one small patch, whose sites may not be typical. A product can fall back until its by-product leaves, or until a further step uses it up, which is assumed to take a second. An H atom that splits off an arriving molecule on a metal is assumed not to return. This method's transition states missed our check against measurements: r²SCAN+rVV10 put 18 of 19, mostly of small molecules on silicon and metals, lower against the gas than experiments do, and was off by 0.38 eV on average (76% of their mean size, or 3.7 decades in a rate at 250 °C), and rev-vdW-DF2 by 0.30 eV (59%). A second check judged r²SCAN+rVV10's mean errors by pass marks that we fixed beforehand. Its measurements are mostly of small molecules, and its desorptions mostly of weakly bound ones, near 200 K. The 55 free-energy barriers to desorption from metals were 22% off, mostly too high, which passes, but is no better than guessing one value for all (rev-vdW-DF2 was 30% off, mostly too low, and misses). Without Au and Ag r²SCAN+rVV10's error is 32%, which would miss. The 31 on bare oxides and graphite were 18% off, which passes (rev-vdW-DF2 was 29% off, and misses). The 20 prefactors of desorption were 1.5 decades off, mostly too high, which only just passes, but is no better than guessing one value for all. The 16 free-energy barriers to a first reaction on metals were 26% off, mostly too low, which misses (rev-vdW-DF2 was 26% off, mostly too low, and misses). The 14 free-energy barriers to a layer's decomposition on metals were 51% off, mostly too high, which misses, and is no better than guessing one value for all (rev-vdW-DF2 was 50% off, and misses). The worst was four times too high, in a perfect layer that left its fragments no free site, and 3 more layers gave no value. The 10 chances that a precursor reacts at a collision were 4.2 decades off, too high in 8, which misses, and is no better than guessing one value for all (rev-vdW-DF2 was 4.0 decades off, too high in 8, and misses). About half of those references are our estimates from the dose that saturates a face, whereas the calculation is for its best site. The 12 chances that H₂ or CH₄ reacts at a collision with a metal were 1.6 decades off, too high in 12, which passes (rev-vdW-DF2 was 1.0 decades off, too high in 10, and passes). The 43 full layers' densities were 27% off, which misses. On metals the outcome was right for 42 of 43 molecules that react on heating, and 18 of 27 that leave whole, which misses. Another 5 of its slowest cases hadn't ended. No rate was checked for a precursor of Mo, Ru or Hf, on a native oxide, or for any precursor on a layer. These are calculated steps on ideal slabs, and no forecast of whether or where a film grows, even where the methods agree. A rule that we built on such steps called 22 of 50 published cases of selective deposition rightly (44%), where always saying “no selectivity” gets 25."], "members": [{"member": "SiMe₃(NMe₂) [(dimethylamino)trimethylsilane]", "note": "F* + SiMe₃(NMe₂) → NMe₂* + SiMe₃F. In r²SCAN+rVV10 its products lie 0.62 eV above that top, which can matter more to its rate. In r²SCAN+rVV10 that rate is 10^-4.7 s⁻¹.", "r²SCAN+rVV10": 1.84, "rev-vdW-DF2": 1.77, "optB88-vdW": 1.8, "HSE06-D3(BJ)": 1.83, "ωB97M-V": 1.91}, {"member": "aniline", "note": "F* + aniline → NHPh* + HF. In r²SCAN+rVV10 its products lie 0.42 eV above that top, which can matter more to its rate. Another reaction is quicker, but mostly turns back (aniline → NHPh* + H*, by N–H scission). In r²SCAN+rVV10 that rate is 10^-8.5 s⁻¹. The face has rearranged under the bound molecule, in that 1 of its Al–F bonds parted. The binding includes that, and no barrier to it was searched for.", "r²SCAN+rVV10": 2.24, "rev-vdW-DF2": 2.16, "optB88-vdW": 2.23, "HSE06-D3(BJ)": 2.17, "ωB97M-V": 2.26}], "agreement": {"margin": 0.05, "all methods": {"on_each_member's_sign": {"agree": 2, "disagree": 0}, "on_each_pair's_order": {"agree": 1, "disagree": 0}}, "rev-vdW-DF2 against r²SCAN+rVV10": {"on_each_member's_sign": {"agree": 2, "disagree": 0}, "on_each_pair's_order": {"agree": 1, "disagree": 0}, "mean_difference": -0.075, "mean_absolute_difference_as_percent_of_the_mean_size": 3.7, "mean_absolute_difference_in_changes_between_members_as_percent_of_their_mean_size": 2.5}, "optB88-vdW against r²SCAN+rVV10": {"on_each_member's_sign": {"agree": 2, "disagree": 0}, "on_each_pair's_order": {"agree": 1, "disagree": 0}, "mean_difference": -0.025, "mean_absolute_difference_as_percent_of_the_mean_size": 1.2, "mean_absolute_difference_in_changes_between_members_as_percent_of_their_mean_size": 7.5}, "HSE06-D3(BJ) against r²SCAN+rVV10": {"on_each_member's_sign": {"agree": 2, "disagree": 0}, "on_each_pair's_order": {"agree": 1, "disagree": 0}, "mean_difference": -0.04, "mean_absolute_difference_as_percent_of_the_mean_size": 2.0, "mean_absolute_difference_in_changes_between_members_as_percent_of_their_mean_size": 15.0}, "ωB97M-V against r²SCAN+rVV10": {"on_each_member's_sign": {"agree": 2, "disagree": 0}, "on_each_pair's_order": {"agree": 1, "disagree": 0}, "mean_difference": 0.045, "mean_absolute_difference_as_percent_of_the_mean_size": 2.2, "mean_absolute_difference_in_changes_between_members_as_percent_of_their_mean_size": 12.5}}}]}